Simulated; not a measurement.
{"formula": "BaAg2Nb2O7", "space_group": "Imm2", "property": "band gap", "method": {"name": "HSE06, without phonons or spin–orbit coupling, but for the values that name the coupling", "program": "dft", "known_error": "In our tests on 25 oxides of early transition metals to which it gave 2 to 4 eV, HSE06 missed the measured gap, mostly an edge of absorption, by 0.4 eV on average, and was usually too wide."}, "values": {"band_gap_eV": 2.92, "gap_type": "direct", "valence_top_at": "Γ", "conduction_bottom_at": "Γ", "least_direct_gap_eV": 2.92, "band_gap_with_spin_orbit_eV": 2.87}, "structure": {"cell": {"a": 3.979, "b": 21.603, "c": 4.034}, "sites": [["Ag", "4d", 0, 0.2298, 0], ["Ba", "2a", 0, 0, 0.3358], ["Nb", "4d", 0, 0.401, 0.3511], ["O", "2b", 0, 0.5, 0.321], ["O", "4d", 0, 0.0915, 0.8177], ["O", "4d", 0, 0.3138, 0.3217], ["O", "4d", 0, 0.4089, 0.8171]], "relaxed_in": "r²SCAN", "starting_structure": "a calculated one from the Alexandria database"}, "ground_state": {"method": "r²SCAN", "program": "dft", "energy_above_hull_meV_per_atom": 65, "band_gap_eV": 1.8, "magnetic_order": "none"}, "notes_on_the_results": {"notes": ["The gap with spin–orbit coupling is HSE06's, less the 0.05 eV that the coupling takes from the gap in r²SCAN on this structure."]}, "run_times": {"this_property": ["HSE06 single point with band energies (12 atoms, 64 k-points, bands at 5 k-points): 28 s on 16 vCPUs (AMD EPYC).", "r²SCAN+SOC single point with band energies (12 atoms, 64 k-points, with a search for the band edges over many further k-points): 41 s on 16 vCPUs (AMD EPYC).", "Together these used 18 vCPU-minutes.", "Of these, the runs added for a study of the band edges with spin–orbit coupling (methods run: r²SCAN+SOC) used 11 vCPU-minutes.", "A calculation may also rest on runs that weren't added for it."]}}